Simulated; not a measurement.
{"formula": "BaAg2F6", "space_group": "C2/c", "property": "a calculation that gave no result", "of": {"calculation": "magnetocrystalline anisotropy", "settings": {"functional": "r2SCAN", "self-consistent": false}}, "method": {"name": "magnetocrystalline anisotropy, for the crystal as relaxed in r²SCAN", "program": "dft"}, "notes": ["The remaining notes are on the crystal's structure and ground state.", "r²SCAN can choose the wrong magnetic order, or give one to a crystal that really has none."], "caution": "The crystal's structure or ground state is in some doubt; see the notes after the results.", "structure": {"cell": {"a": 13.022, "b": 8.382, "c": 6.137, "beta": 98.61}, "sites": [["Ag", "8f", 0.2295, 0.1507, 0.2666], ["Ba", "4e", 0, 0.7999, 0.25], ["F", "8f", 0.0983, 0.0521, 0.0907], ["F", "8f", 0.148, 0.2557, 0.5079], ["F", "8f", 0.1689, 0.3824, 0.9582]], "relaxed_in": "r²SCAN", "starting_structure": "a calculated one from the Alexandria database"}, "ground_state": {"method": "r²SCAN", "program": "dft", "energy_above_hull_meV_per_atom": 83, "magnetic_order": "antiferromagnetic"}, "notes_on_the_results": {"notes": ["The anisotropy is not settled, since second variation couldn't be solved, and self-consistent runs alone aren't made for an order of so low a symmetry. The finest k-mesh has 36 points, with a smearing of 0.05 eV.", "The remaining notes are on the crystal's structure and ground state.", "Without a U, the gap in r²SCAN of a compound with moments on an open d shell can be several times too narrow."]}, "run_times": {"this_calculation": ["r²SCAN single point with force-theorem magnetic anisotropy, stopped by an error (18 atoms, 36 k-points, spin-polarised): 35 s on 16 vCPUs (AMD EPYC).", "r²SCAN single point (18 atoms, 36 k-points, spin-polarised): 2.5 min on 4 vCPUs (Intel Xeon).", "pymatgen, Ewald sums of magnetic dipoles: 1 s on 4 vCPUs (Intel Xeon).", "Together these used 20 vCPU-minutes."]}}